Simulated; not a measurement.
{"formula": "Cs3Tb2DyS6", "space_group": "C2/m", "property": "point defect", "of": {"defect": "Mg on Tb's site"}, "method": {"name": "r²SCAN+rVV10 supercell at one k-point, searched from several starting structures in PBEsol, corrected for its size, and set against HSE06's band edges", "program": "VASP 6.6.1, with our DFT code for the band edges and the permittivity, and pydefect 0.10.1 for the correction", "known_error": "Twenty-four acceptors' levels were 0.26 eV from measured ones on average, and mostly too deep, and localised holes were up to 0.8 eV too deep; formation energies were 0.5 eV off for Schottky and Frenkel pairs, nearly all in halides, and a like calculation of neutral oxygen vacancies was 0.8 eV off."}, "notes": ["Charges from +3 to −1 were calculated, in a supercell of 48 atoms whose images lie 11.7 Å apart. There, at one mean-value k-point, away from Γ, VASP relaxed 14 defect structures with PBEsol, and then, with r²SCAN+rVV10, the best at each charge that the defect held. A relaxation stops, often at its first step in the second functional, once it is predicted to gain under 4 meV more in the first or 8 meV in the second, and that gain is counted. One that runs out of steps may have up to 50 meV left. The size correction (after Kumagai and Oba) uses a static permittivity of 8.8 to 13.4 by axis.", "The remaining notes are on the crystal's structure and ground state.", "Tb and Dy are calculated as trivalent, with their 4f electrons held in the core, so those moments and levels are left out. Their PAW files are pslibrary's, regenerated with an added f projector that was set by agreement with VASP.", "The gap in r²SCAN+rVV10 is usually too narrow, but the 4f levels that are left out, above all Pr's and Tb's, can really lie inside a wide gap, and make the real one narrower still."], "caution": "Some of these results are doubtful; see the notes after them.", "values": {"host_band_gap_eV": 2.99, "stable_charges": [1, 0, -1], "transition_levels": [{"charges": "+1/0", "above_valence_band_eV": 0.54, "below_conduction_band_eV": 2.45}, {"charges": "0/-1", "above_valence_band_eV": 0.64, "below_conduction_band_eV": 2.35, "kind": "hole localised at the defect"}], "formation_energy_with_fermi_level_at_valence_band_top_eV": {"+1": 0.99, "0": 1.53, "-1": 2.18}, "formation_energy_with_fermi_level_in_mid_gap_eV": 0.68, "growth_for_these_energies": {"favours_the_defect": "most", "chemical_potentials_from_elements_at_0_K_eV": {"Mg": -3.13, "Tb": -6.03}, "in_equilibrium_with": ["solid CsTbS₂ from the Materials Project", "solid Cs₂S₃ from the Materials Project", "solid MgS from the Materials Project", "solid Cs₂Mg₃S₄ (structure by analogy)"]}, "unpaired_electrons_outside_4f_shells": {"+1": 0, "0": 1, "-1": 0}, "capture_of_a_carrier": {"charge_before": 0, "captures": "electron", "zero_phonon_line_eV": 2.35, "relaxation_energy_eV": 0.81, "mean_phonon_energy_meV": 25, "huang_rhys_factor": 32.3, "classical_barrier_to_nonradiative_capture_eV": 0.73, "emission_peak_if_radiative_eV": 1.54, "emission_width_at_300_K_eV": 0.5}}, "structure": {"cell": {"a": 7.043, "b": 12.2, "c": 8.36, "beta": 106.31}, "sites": [["Cs", "2a", 0, 0, 0], ["Cs", "4g", 0, 0.3331, 0], ["Tb", "4h", 0, 0.1666, 0.5], ["Dy", "2d", 0, 0.5, 0.5], ["S", "4i", 0.2291, 0, 0.6835], ["S", "8j", 0.2271, 0.334, 0.6833]], "relaxed_in": "r²SCAN+rVV10", "starting_structure": "a calculated one from the Alexandria database"}, "ground_state": {"method": "r²SCAN+rVV10", "program": "our DFT code", "energy_above_hull_meV_per_atom": 3, "magnetic_order_without_4f_moments": "none"}, "notes_on_the_results": {"notes": ["Aligned by the mean electrostatic potential, HSE06's valence-band top lies 0.37 eV below r²SCAN+rVV10's, and its conduction-band bottom 0.22 eV above r²SCAN+rVV10's, whose gap is 2.40 eV with the supercell's settings. The 4f electrons of Tb and Dy are held in the core, so any band edge, level or trapping that they would bring is left out. Unless it is said below, a deep level stays put while those edges move, so its depth changes by that edge's shift.", "At the level (0/−1) the hole is localised on a pair of S that were 3.74 Å apart. Its energy is taken from the orbital that it empties, in the distorted cell with that orbital filled, since r²SCAN would spread it out, and moves with the valence-band top from r²SCAN to HSE06.", "At a charge of −1, it has 6 S at 2.72 to 2.78 Å, where Tb had 6 S at 2.77 Å. At a charge of +1, it has 6 S at 2.48 to 2.84 Å, where Tb had 6 S at 2.77 Å, and lies 0.5 Å off the site, and 2 S atoms have moved 0.8 Å towards the defect's site, and two S have formed a bond of 2.14 Å. At a charge of 0 the defect has the localised hole. It is shared by two S, which close from 3.74 to 3.23 Å and hold 40% of its orbital each.", "These energies put the crystal 3 meV per atom above its competing phases of other formulas, which is within the functional's error, so it is taken as level with them, which narrows the chemical potentials' range or fixes them.", "At a charge of 0 the defect can capture an electron from the conduction-band bottom, which frees 2.35 eV. The atoms then move, by 3.7 amu^½ Å in mass-weighted distance, and give 0.81 eV to phonons, so the emission peaks at 1.54 eV. Of that relaxation, 0.22 eV is the correction for the cell's size, mostly for the ions' polarisation beyond it. The motion and its forces are only those within the cell. By the forces that set off that motion, the phonons' mean energy is 25 meV, and so the Huang–Rhys factor is 32. That makes the band 0.34 eV wide at half its height in the cold, and 0.50 eV at 300 K. The two states' parabolas cross 0.73 eV up, which is the classical barrier to capture without light. Any error in HSE06's gap passes into these energies. Stiff modes rule the phonons' mean energy, so the Huang–Rhys factor is a lower bound. In our tests in GaN, this method's emission peaks were 0.15 to 0.9 eV too low.", "With the Fermi level less than 0.81 eV below the conduction-band bottom its energy is below zero, so it would form until it had pushed the Fermi level back.", "The charge 0 is stable by only 0.05 eV, which is within this method's error, so it may not be stable at all. This Mg has no valence electron left to give once the defect's charge is −1, so at +1 the further holes are on the host's atoms. Only the nearest neighbours are listed, so longer bonds may be left out. HSE06 often makes so wide a gap too narrow, by a few tenths of an eV or, in the widest, by over 2 eV, so levels may lie further from one edge or both than is given, and one just inside the true gap may be missed. The edges' error also passes into the formation energies of charged states, and of those with a shallow or localised carrier."]}, "run_times": {"this_property": ["Our DFT code, r²SCAN single point, 2 runs (12 atoms): 14 s (30 k-points) and 31 s (108 k-points) on 4 vCPUs (Intel Xeon).", "Our DFT code, r²SCAN single point with band energies, 2 runs (12 atoms, 30 k-points): 10 s (bands at 51 k-points) and 17 s (bands at 77 k-points) on 16 vCPUs (Intel Xeon).", "Our DFT code, r²SCAN single point with band energies, 2 runs (12 atoms): 23 s (4×4×4 k-mesh, bands at 4 k-points) and 28 s (30 k-points, bands at 36 k-points) on 4 vCPUs (Intel Xeon).", "Our DFT code, HSE06 single point with band energies (12 atoms, 30 k-points, bands at 3 k-points): 3.1 min on 16 vCPUs (Intel Xeon).", "Our DFT code, r²SCAN DFPT Γ-point phonons, permittivity and Born charges with their ground state (12 atoms, 48 k-points, 4×4×4 k-mesh for the field's response in a reduced basis, 288-point k-mesh for the sum of the electric susceptibility): 9.8 min on 16 vCPUs (Intel Xeon).", "pydefect, finite-size charge corrections, 19 runs: 1 to 2 s each on 4 vCPUs (AMD EPYC), summing to 23 s.", "Its runs, timed or not, include those on the perfect crystal, and any on an element, but not those behind its hull of competing phases."]}}